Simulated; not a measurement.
{"formula": "Bi2AsS2", "space_group": "C2/m", "property": "point defect", "of": {"defect": "P on S's site", "site": ["S", "4i", 0.4737, 0, 0.7634]}, "method": {"name": "r²SCAN+rVV10 supercell at one k-point, searched from several starting structures in PBEsol, corrected for its size, and set against HSE06's band edges", "program": "VASP 6.6.1, with our DFT code for the band edges and the permittivity, and pydefect 0.10.1 for the correction", "known_error": "Twenty-four acceptors' levels were 0.26 eV from measured ones on average, and mostly too deep; formation energies were 0.5 eV off for Schottky and Frenkel pairs, nearly all in halides, and a like calculation of neutral oxygen vacancies was 0.8 eV off."}, "notes": ["Charges from +1 to −1 were calculated, in a supercell of 50 atoms whose images lie 10.8 Å apart. There, at one mean-value k-point, away from Γ, VASP relaxed eleven defect structures with PBEsol, and then, with r²SCAN+rVV10, the best at each charge that the defect held. A relaxation stops, often at its first step in the second functional, once it is predicted to gain under 4 meV more in the first or 8 meV in the second, and that gain is counted. One that runs out of steps may have up to 50 meV left. The size correction (after Kumagai and Oba) uses a static permittivity of 17 to 65 by axis, from our DFT code's perturbation theory with r²SCAN. That functional gives this crystal a direct gap of only 0.53 eV, so the permittivity is a rough one, from a coarse k-mesh that avoids the points of high symmetry. Of two sites it is on the one that is lowest at a charge of −1, by 0.13 eV in PBEsol. Its other charges were started only there, and on another site its levels may differ.", "Only the nearest neighbours are listed, so longer bonds may be left out.", "The remaining notes are on the crystal's structure and ground state.", "Without spin–orbit coupling, the gap in r²SCAN+rVV10 of a compound of Pb, Bi or Po can be far wider than the real one, as it is in PbTe and Bi₂Te₃.", "With spin–orbit coupling a gap in r²SCAN+rVV10 is usually too narrow, so it needn't be nearer the real one than the gap without."], "caution": "Some of these results are doubtful; see the notes after them.", "values": {"host_band_gap_eV": 0.68, "stable_charges": [0, -1], "transition_levels": [{"charges": "0/-1", "above_valence_band_eV": 0.0, "below_conduction_band_eV": 0.67, "kind": "shallow acceptor"}], "formation_energy_with_fermi_level_at_valence_band_top_eV": {"0": 0.91, "-1": 0.92}, "formation_energy_with_fermi_level_in_mid_gap_eV": 0.58, "growth_for_these_energies": {"favours_the_defect": "most", "chemical_potentials_from_elements_at_0_K_eV": {"P": 0.0, "S": -0.69}, "in_equilibrium_with": ["the phases into which the crystal would decompose, in its place", "elemental As", "elemental P", "solid BiAs (structure by analogy)", "solid Bi₂S₃ from the Materials Project"]}}, "structure": {"cell": {"a": 10.841, "b": 4.057, "c": 12.699, "beta": 112.94}, "sites": [["Bi", "4i", 0.087, 0, 0.3975], ["Bi", "4i", 0.2736, 0, 0.8331], ["As", "4i", 0.1152, 0, 0.0088], ["S", "4i", 0.3317, 0, 0.4211], ["S", "4i", 0.4737, 0, 0.7634]], "relaxed_in": "r²SCAN+rVV10", "starting_structure": "a calculated one, made by putting other elements into a structure from the Materials Project or the Crystallography Open Database and relaxing it with the learned potential PET-OMat"}, "ground_state": {"method": "r²SCAN+rVV10", "program": "our DFT code", "energy_above_hull_meV_per_atom": 15, "magnetic_order": "none"}, "notes_on_the_results": {"notes": ["Aligned by the mean electrostatic potential, HSE06's valence-band top lies 0.13 eV below r²SCAN+rVV10's, and its conduction-band bottom 0.12 eV above r²SCAN+rVV10's, whose gap is 0.42 eV with the supercell's settings. Spin–orbit coupling is left out, and may narrow that gap by up to about 1 eV. Unless it is said below, a deep level stays put while those edges move, so its depth changes by that edge's shift.", "The level (0/−1) is shallow: no deeper state of its hole was found by a search that began in PBEsol, and a hydrogen-like model with a calculated band mass of 0.29 free-electron masses binds it by under 0.01 eV.", "At a charge of −1, it has 3 Bi at 2.64 to 2.72 Å, where S had 3 Bi at 2.64 to 2.77 Å.", "These energies put the crystal 15 meV per atom above its competing phases of other formulas, which is within the functional's error, so it is taken as level with them, which narrows the chemical potentials' range or fixes them.", "With the Fermi level at the valence-band top, the formation energy is 1.82 eV at a charge of +1. By these runs that charge is never stable, and in a larger cell the defect may not keep it."]}, "run_times": {"this_property": ["Our DFT code, r²SCAN single point, 2 runs (10 atoms): 8 s (36 k-points) and 12 s (180 k-points) on 4 vCPUs (Intel Xeon).", "Our DFT code, r²SCAN single point with band energies, 3 runs (10 atoms): from 14 s (100 k-points, bands at 4 k-points) to 22 s (108 k-points, bands at 39 k-points) on 4 vCPUs, summing to 58 s.", "Our DFT code, HSE06 single point with band energies (10 atoms, 100 k-points, bands at 5 k-points): 4.3 min on 16 vCPUs (AMD EPYC).", "Our DFT code, r²SCAN DFPT permittivity and Born charges with their ground state (10 atoms, 40 k-points): 2.0 min on 16 vCPUs (AMD EPYC).", "Our DFT code, r²SCAN DFPT Γ-point phonons with their ground state (10 atoms, 40 k-points): 7.0 min on 16 vCPUs (AMD EPYC).", "pydefect, finite-size charge corrections, 10 runs: 2 to 3 s each on 4 vCPUs (AMD EPYC), summing to 22 s.", "Its runs, timed or not, include those on the perfect crystal, and any on an element, but not those behind its hull of competing phases."]}}